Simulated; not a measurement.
{"formula": "Sr2BiV3O11", "space_group": "P-1", "property": "point defect", "of": {"defect": "V on Bi's site"}, "method": {"name": "r²SCAN supercell at one k-point, searched from several starting structures in PBEsol, relaxed in VASP, given its energies by single points in our DFT code, corrected for its size, and set against HSE06's band edges", "program": "VASP 6.6.1 for the supercells' structures, with our DFT code for their energies, our DFT code for the band edges and the permittivity, and pydefect 0.10.1 for the correction", "known_error": "This sort of defect wasn't checked systematically, but donors' levels deeper than 0.1 eV were 0.4 eV from measured ones on average, and anion vacancies' 0.6 eV; formation energies were 0.5 eV off for Schottky and Frenkel pairs, nearly all in halides, and a like calculation of neutral oxygen vacancies was 0.8 eV off. All those tests but the oxygen vacancies' had VASP's energies for the supercells, and not our DFT code's. The cells weren't relaxed again in our DFT code, which would usually change the energies only slightly. A capture's relaxation and emission peak are more sensitive to that."}, "notes": ["Charges from +2 to −2 were calculated, in a supercell of 68 atoms whose images lie 9.7 Å apart. There, at one mean-value k-point, away from Γ, VASP relaxed 25 defect structures with PBEsol, and then, with r²SCAN, the best at each charge that the defect held. A relaxation stops, often at its first step in the second functional, once it is predicted to gain under 4 meV more in the first or 8 meV in the second, and that gain is counted. One that runs out of steps may have up to 50 meV left. The size correction (after Kumagai and Oba) uses a static permittivity of 12.8 to 20.0 by axis."], "caution": "Some of these results are doubtful; see the notes after them.", "structure": {"cell": {"a": 6.984, "b": 7.009, "c": 10.225, "alpha": 98.87, "beta": 95.76, "gamma": 92.54}, "sites": [["Sr", "2i", 0.147, 0.2543, 0.4761], ["Sr", "2i", 0.1583, 0.6079, 0.8646], ["Bi", "2i", 0.3468, 0.076, 0.1406], ["V", "2i", 0.1392, 0.1114, 0.8351], ["V", "2i", 0.3423, 0.7634, 0.5391], ["V", "2i", 0.3683, 0.5769, 0.237], ["O", "2i", 0.0451, 0.0578, 0.2327], ["O", "2i", 0.084, 0.2584, 0.9726], ["O", "2i", 0.1634, 0.4655, 0.2633], ["O", "2i", 0.1861, 0.9139, 0.489], ["O", "2i", 0.2002, 0.2576, 0.7301], ["O", "2i", 0.1998, 0.6041, 0.5986], ["O", "2i", 0.3276, 0.7493, 0.1375], ["O", "2i", 0.3285, 0.9719, 0.8927], ["O", "2i", 0.4686, 0.1264, 0.3506], ["O", "2i", 0.4734, 0.6596, 0.4055], ["O", "2i", 0.4926, 0.4026, 0.1561]], "relaxed_in": "r²SCAN", "starting_structure": "a calculated one from the Materials Project"}, "values": {"host_band_gap_eV": 4.05, "stable_charges": [2, 1, 0, -1], "further_charges_may_be_stable": true, "transition_levels": [{"charges": "+2/+1", "above_valence_band_eV": 1.59, "below_conduction_band_eV": 2.46}, {"charges": "+1/0", "above_valence_band_eV": 2.17, "below_conduction_band_eV": 1.88}, {"charges": "0/-1", "above_valence_band_eV": 3.21, "below_conduction_band_eV": 0.84}], "formation_energy_with_fermi_level_at_valence_band_top_eV": {"+2": -3.13, "+1": -1.54, "0": 0.63, "-1": 3.84}, "formation_energy_with_fermi_level_in_mid_gap_eV": 0.48, "growth_for_these_energies": {"favours_the_defect": "most", "chemical_potentials_from_elements_at_0_K_eV": {"V": -3.16, "Bi": 0.0}, "in_equilibrium_with": ["solid BiVO₄ from the Materials Project", "solid Sr₂V₃O₉ from the Materials Project"]}, "opposite_growth": {"chemical_potentials_from_elements_at_0_K_eV": {"V": -6.45, "Bi": -1.87}, "in_equilibrium_with": ["O₂ gas at 1000 K and 1 bar", "solid SrBiVO₅ from OQMD"], "adds_to_formation_energy_eV": 1.42}, "unpaired_electrons": {"+2": 0, "+1": 1, "0": 2, "-1": 3}, "capture_of_a_carrier": {"charge_before": 0, "captures": "hole", "zero_phonon_line_eV": 2.17, "relaxation_energy_eV": 0.79, "mean_phonon_energy_meV": 85, "huang_rhys_factor": 9.3, "classical_barrier_to_nonradiative_capture_eV": 0.6, "emission_peak_if_radiative_eV": 1.38, "emission_width_at_300_K_eV": 0.63}}, "ground_state": {"method": "r²SCAN", "program": "our DFT code", "energy_above_hull_meV_per_atom": 0, "magnetic_order": "none"}, "notes_on_the_results": {"notes": ["Aligned by the mean electrostatic potential, HSE06's valence-band top lies 0.52 eV below r²SCAN's, and its conduction-band bottom 0.50 eV above r²SCAN's, whose gap is 3.03 eV with the supercell's settings. These values leave out spin–orbit coupling, which narrows the ground state's gap by 0.09 eV. Unless it is said below, a deep level stays put while those edges move, so its depth changes by that edge's shift.", "The formation energies and levels are from single points in our DFT code with r²SCAN, at the same k-point, on the structures that VASP relaxed: the perfect cell's and the defect's at charges of +2, +1, 0, −1 and −2. The elements' energies are our DFT code's too, as the chemical potentials are. The structures, the spins, the orbitals that decide which states count and the relaxation that follows a capture are VASP's. So are r²SCAN's own gap and band edges above, and the energy by which the perfect crystal traps a carrier, which therefore compares only roughly with the energies here.", "At a charge of +2, it has 6 O at 1.78 to 2.09 Å, where Bi had 6 O at 2.20 to 2.52 Å, and lies 0.4 Å off the site, and 2 O atoms have moved 0.8 Å towards the defect's site. At a charge of +1, with one unpaired electron and 81% of the atoms' spin on one V, it has 6 O at 1.86 to 2.07 Å, where Bi had 6 O at 2.20 to 2.52 Å, and lies 0.4 Å off the site, and 2 O atoms have moved 0.7 to 0.8 Å towards the defect's site. At a charge of 0, with two unpaired electrons and 83% of the atoms' spin on one V, it has 6 O at 1.94 to 2.12 Å, where Bi had 6 O at 2.20 to 2.52 Å, and lies 0.4 Å off the site. At a charge of −1, with three unpaired electrons and 69% of the atoms' spin on one V, it has 6 O at 1.98 to 2.15 Å, where Bi had 6 O at 2.20 to 2.52 Å, and lies 0.4 Å off the site.", "At a charge of 0 the defect can capture a hole from the valence-band top, which frees 2.17 eV. The atoms then move, by 2.7 amu^½ Å in mass-weighted distance, and give 0.79 eV to phonons, so the emission peaks at 1.38 eV. Of that relaxation, 0.34 eV is the correction for the cell's size, mostly for the ions' polarisation beyond it. The motion and its forces are only those within the cell. By the forces that set off that motion, the phonons' mean energy is 85 meV, and so the Huang–Rhys factor is 9.3. That makes the band 0.61 eV wide at half its height in the cold, and 0.63 eV at 300 K. The two states' parabolas cross 0.60 eV up, which is the classical barrier to capture without light. Any error in HSE06's gap passes into these energies. Stiff modes rule the phonons' mean energy, so the Huang–Rhys factor is a lower bound. This isn't the light of a transition within V's own d or f shells, which wasn't calculated. The hole is taken from its band's edge, though by this method it first traps itself in this crystal, by 0.57 eV, which would lower the zero-phonon line by as much. In our tests in GaN, this method's emission peaks were 0.15 to 0.9 eV too low.", "Where V has a partly filled d or f shell, its levels are less sure, since r²SCAN misplaces such a shell. At a charge of −2 a state with four unpaired electrons lay lowest in PBEsol, but had some of its charge in a band. So the one that was kept, with no unpaired electrons, may be an excited state, and that charge more stable than it seems.", "These numbers aren't settled, and are only for information. With the Fermi level at the valence-band top, the formation energy came out at 9.08 eV at a charge of −2.", "O₂ is taken as no richer than at 1000 K and 1 bar, and all else is at 0 K. With the Fermi level less than 1.57 eV above the valence-band top, or less than 0.21 eV below the conduction-band bottom, its energy is below zero, so it would form until it had pushed the Fermi level back.", "By this method, the last electron at a charge of −1 is bound hardly more deeply, if at all, than one that traps itself in the perfect crystal, which gains 0.73 eV with its self-interaction avoided. So it may belong or pass to the host, and that charge may not be stable. Only the nearest neighbours are listed, so longer bonds may be left out. In such a compound of Bi and V, HSE06's gap may be too wide as well as too narrow, and the levels' depths err with it. The edges' error also passes into the formation energies of charged states, and of those with a shallow or localised carrier.", "The remaining notes are on the crystal's structure and ground state.", "Without spin–orbit coupling, a wide gap in r²SCAN of an oxide of Bi is typically within about 10% of the measured edge of absorption."]}, "run_times": {"this_property": ["Our DFT code, r²SCAN single point (34 atoms, 24 k-points): 10 s on 16 vCPUs (AMD EPYC).", "Our DFT code, HSE06 single point with band energies (34 atoms, 12 k-points, bands at 2 k-points): 3.6 min on 16 vCPUs (AMD EPYC).", "Our DFT code, r²SCAN single point with band energies (34 atoms, 40 k-points, bands at 4 k-points): 15 s on 16 vCPUs (AMD EPYC).", "Our DFT code, r²SCAN DFPT Γ-point phonons, permittivity and Born charges with their ground state (34 atoms, 24 k-points, further k-points of its own for the field's response): 2.3 min on 16 vCPUs (Intel Xeon).", "pydefect, finite-size charge corrections, 25 runs: 2 to 3 s each on 4 vCPUs (AMD EPYC), summing to 61 s.", "Our DFT code, r²SCAN single point, 6 runs (68 atoms, 1 k-point): from 14 s to 2.8 min (spin-polarised) on 4 vCPUs (Intel Xeon), summing to 8.4 min.", "Its runs, timed or not, include those on the perfect crystal, and any on an element, but not those behind its hull of competing phases."]}}